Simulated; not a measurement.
{"formula": "EuNi2Sb2", "space_group": "I4/mmm", "property": "phonon-limited electrical resistivity", "method": {"name": "An attempt at harmonic phonons and their coupling to each spin's electrons by linear response in PBEsol, without spin–orbit coupling", "program": "dft", "known_error": "It leaves out magnons and disorder of the spins, and in our tests it gave 0.24 to 0.79 times the measured resistivities of seven magnets that are ordered at 300 K, and Fe's current a polarisation of 21%, against 77% measured in a film (arXiv:2412.20531), but no crystal in those tests has f electrons among its bands."}, "notes": ["It's in PBEsol since we don't run r²SCAN's linear response on magnets.", "The remaining notes are on the crystal's structure and ground state.", "A real form can lie above another if it is made at high pressure or temperature. DFT can also misrank two forms, as r²SCAN puts rutile above anatase, and hcp Co above bcc.", "r²SCAN puts Eu's filled 4f levels too high, which narrows the gap of a compound of divalent Eu or closes it, and its volume can be 5% too small.", "r²SCAN can choose the wrong magnetic order in a metal."], "caution": "The crystal's structure or ground state is in some doubt; see the notes after the results.", "structure": {"cell": {"a": 4.378, "c": 10.713}, "sites": [["Eu", "2a", 0, 0, 0], ["Ni", "4d", 0, 0.5, 0.25], ["Sb", "4e", 0, 0, 0.3621]], "relaxed_in": "r²SCAN", "starting_structure": "a calculated one from the Materials Project"}, "values": {"resistivity_300K_microohm_cm": null}, "ground_state": {"method": "r²SCAN", "program": "dft", "energy_above_hull_meV_per_atom": 24, "magnetic_order": "antiferromagnetic"}, "notes_on_the_results": {"notes": ["No value is given. In PBEsol it has an imaginary harmonic phonon, of 6.6i meV at Γ, as folded into the magnetic cell's zone. In this magnetic order the crystal may distort, or be held by its atoms' own motion, or the functional may be wrong. Over the two modes of that frequency, Ni has 62% of the atoms' mean square displacement and Sb 38%. That displacement is 100% in the plane of a and b. Of the mean square motion between Ni and its nearest neighbours (Sb), 1% is along the bonds and the rest across them. The run stops at the first phonon past about 2.5i meV, so any that it hadn't reached may be more strongly imaginary. For the linear response, the crystal was first relaxed again in PBEsol, where its volume is 3.6% smaller. The moments within its atoms' spheres are 1% below the ground state's. PBEsol treats the f electrons of Eu as ordinary band electrons, which is wrong where they are nearly localised.", "The remaining notes are on the crystal's structure and ground state.", "The crystal lies 24 meV per atom above another structure of this formula, one built by analogy with a form of PrNi₂Sb₂, in space group P4/nmm.", "Spin–orbit coupling takes the ground state's density of states at the Fermi level from 0.56 to 0.68 per eV per atom."]}, "run_times": {"this_property": ["PBEsol single point, 2 runs (10 atoms, spin-polarised): 20 s (64 k-points) and 42 s (432 k-points) on 4 vCPUs (Intel Xeon).", "PBEsol relaxation (10 atoms, 196 k-points, spin-polarised, 6 steps): 16 s on 16 vCPUs (Intel Xeon).", "PBEsol DFPT electron–phonon coupling with its ground state and Boltzmann resistivity, stopped early after an imaginary phonon (10 atoms, 216 k-points, 8-point q-mesh, spin-polarised): 3.4 min on 60 vCPUs (Intel Xeon).", "Together these used 3.5 vCPU-hours."]}}